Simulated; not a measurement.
{"formula": "Cs4HTeI", "space_group": "I4mm", "property": "effective masses", "method": {"name": "r²SCAN+rVV10 without spin–orbit coupling or phonons, as the bare bands' conductivity masses, averaged over each edge's carriers at 300 K", "program": "The DFT code and BoltzTraP2 26.3.1", "known_error": "In our tests against HSE06 with spin–orbit coupling, r²SCAN's mean masses were 8% off for the electrons of 12 semiconductors and 13% off for the holes of nine, which were mostly too light."}, "notes": ["A carrier's mass is the harmonic mean over directions.", "The distance to the next band is the least at one k-point, among the states within 0.1 eV of the edge.", "Spin–orbit coupling on its heavy atoms can change the masses markedly.", "Spin–orbit coupling splits a degenerate valence top, and can make the holes' density-of-states mass lighter.", "Values are capped at 50 mₑ. A heavier mass is only rough, and the interpolation's noise can make it far too light.", "The remaining notes are on the crystal's structure and ground state.", "The gap in r²SCAN+rVV10 is typically 20 to 30% too narrow, by our tests.", "With spin–orbit coupling a gap in r²SCAN+rVV10 is usually too narrow, so it needn't be nearer the real one than the gap without."], "structure": {"cell": {"a": 5.673, "c": 19.965}, "sites": [["Cs", "2a", 0, 0, 0], ["Cs", "2a", 0, 0, 0.3467], ["Cs", "4b", 0, 0.5, 0.1614], ["H", "2a", 0, 0, 0.1948], ["Te", "2a", 0, 0, 0.5337], ["I", "2a", 0, 0, 0.806]], "relaxed_in": "r²SCAN+rVV10", "starting_structure": "a calculated one from the Alexandria database"}, "values": {"electron_mass_mₑ": 0.43, "electron_masses_by_direction_mₑ": {"in the ab plane": 0.36, "along c": 0.7}, "electron_density_of_states_mass_mₑ": 0.43, "effective_density_of_conduction_states_at_300_K_per_cm3": 7e+18, "conduction_bottom_at": "Γ", "distance_to_the_next_conduction_band_eV": 0.26, "hole_mass_mₑ": 2.7, "hole_masses_by_direction_mₑ": {"in the ab plane": 1.8, "along c": "over 50"}, "hole_density_of_states_mass_mₑ": 6.0, "effective_density_of_valence_states_at_300_K_per_cm3": 3.7e+20, "valence_top_at": "Γ", "distance_to_the_next_valence_band_eV": 0.0}, "ground_state": {"method": "r²SCAN+rVV10", "program": "dft", "energy_above_hull_meV_per_atom": 36, "magnetic_order": "none"}, "notes_on_the_results": {"notes": ["Holes, whose edge lies at Γ: 1.82 mₑ in the ab plane and 720 along c, with a harmonic mean of 2.73. Their density-of-states mass, with all bands and valleys, is 5.96 mₑ. Two bands meet at the edge, to within 5 meV."]}, "run_times": {"this_property": ["r²SCAN+rVV10 single point with band energies, 3 runs (7 atoms, 32 k-points): from 7 s (bands at 7 k-points) to 13 s (bands at 27 k-points) on 4 vCPUs (Intel Xeon), summing to 30 s.", "r²SCAN+rVV10 single point with band energies, 4 runs (7 atoms, 32 k-points): from 10 s (bands at 68 k-points) to 28 s (bands at 320 k-points) on 16 vCPUs (Intel Xeon), summing to 72 s.", "BoltzTraP2, band interpolation and Boltzmann transport (7 atoms, 6 bands, 178 irreducible k-points): 9 s on 4 vCPUs (Intel Xeon).", "Together these used 22 vCPU-minutes."]}}